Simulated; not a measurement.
{"formula": "LaNi2Si2", "space_group": "P4/nmm", "property": "Bader charges", "method": {"name": "r²SCAN, with Bader's analysis of the density", "program": "our DFT code", "known_error": "In our tests on over 100 crystals, our DFT code's and VASP's mean charges of an element differed by 0.01 e in the median, and by about 0.3 e at most, in perchlorates, where our DFT code's match a calculation with all the electrons."}, "notes": ["Sites are numbered by element in the order of the structure's list, and are given only where an element's atoms differ by 0.05 e or more.", "A Bader charge is not an oxidation state: in a salt it's usually smaller, and in an alloy it also counts how the atoms share the space.", "Our own script averages the atoms' charges, and gives any maximum of the density on a bond between two like atoms of a non-metal or metalloid to those atoms.", "Electrons between the atoms, as in an electride, count as an atom's unless the density has a maximum there."], "structure": {"origin_choice": 2, "cell": {"a": 4.07, "c": 9.712}, "sites": [["La", "2c", 0.25, 0.25, 0.2521], ["Ni", "2a", 0.75, 0.25, 0], ["Ni", "2c", 0.25, 0.25, 0.6212], ["Si", "2b", 0.75, 0.25, 0.5], ["Si", "2c", 0.25, 0.25, 0.8783]], "relaxed_in": "r²SCAN", "starting_structure": "a calculated one from the Alexandria database"}, "values": {"mean_charges_e": {"La": 1.52, "Ni": -0.63, "Si": -0.13}, "charges_of_unlike_sites_e": {"Ni1": -0.49, "Ni2": -0.78, "Si1": 0.0, "Si2": -0.26}, "mean_basin_volumes_Å3": {"La": 19.6, "Ni": 14.6, "Si": 15.8}}, "ground_state": {"method": "r²SCAN", "program": "our DFT code", "energy_above_hull_meV_per_atom": 0, "magnetic_order": "none"}, "run_times": {"this_property": ["Our DFT code, r²SCAN single point with Bader charges (10 atoms, 576 k-points): 51 s on 4 vCPUs (Intel Xeon)."]}}